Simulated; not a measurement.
{"formula": "Sc2OsTl", "space_group": "P4/mmm", "property": "orbital make-up of the electronic states", "method": {"name": "r²SCAN, with Löwdin's projections of the states", "program": "our DFT code", "known_error": "In our tests on 61 crystals, our DFT code and VASP agreed within 0.05 eV on a centre and 1 point on a share nine times in ten, but another choice of orbitals often changes a share by 10 to 60% of itself, and typically moves a centre by 0.1 eV, or by 0.3 for an early metal's d and 0.7 for a metal's p."}, "notes": ["Our DFT code projects the states on free atoms' orbitals, made orthogonal by Löwdin's method, and our own script averages over energy, so counts and shares are approximate.", "A shell's centre is the mean energy of the middle 80% of its filled states, over all its element's atoms, and its marks are the means around their 10% and 90% points. Its count includes its share of the bonds, so a formally empty shell has one too.", "Energies are from the Fermi level, and states are counted down to −12 eV, or −17 for Sc 3d, Tl 6s and Tl 6p. A shell may have gaps between its marks, so its centre is a mean and needn't be a level. Weight in a distant band can pull a mark far out, and the centre too.", "Densities of states are of both spins, and are converged to about 5%, except beside narrow peaks and in dips. Those at the Fermi level are averaged over about 0.1 eV, so beside a steep edge they take in its tail.", "The rest of the states lies in shells that aren't named, such as most elements' outer s, or in no orbital, as between the atoms. Most metals' empty p shells aren't projected on, so their neighbours' counts and shares take in part of that weight.", "The d shell of Sc is wide enough to take in part of the neighbours' states, so its weight in the filled states and at the Fermi level can be too high.", "These states are calculated without spin–orbit coupling, which would split Os 5d and Tl 6p."], "values": {"filled_shells": {"Sc 3d": {"electrons_per_atom": 1.8, "centre_eV": -2.15, "lower_mark_eV": -4.6, "upper_mark_eV": -0.6}, "Os 5d": {"electrons_per_atom": 7.1, "centre_eV": -2.28, "lower_mark_eV": -3.5, "upper_mark_eV": -1.2}, "Tl 6s": {"electrons_per_atom": 1.4, "centre_eV": -7.06, "lower_mark_eV": -9.2, "upper_mark_eV": -3.5}, "Tl 6p": {"electrons_per_atom": 2.4, "centre_eV": -2.58, "lower_mark_eV": -7.1, "upper_mark_eV": -0.6}}, "states_at_the_fermi_level_per_eV_per_atom": 0.31, "mean_states_per_eV_per_atom_in_ranges_from_the_fermi_level": {"−1.5 to 0 eV": 0.63, "−0.3 to 0 eV": 0.33, "0 to 0.3 eV": 0.3, "0 to 1.5 eV": 0.57}, "shares_at_the_fermi_level_percent": {"Sc 3d": 44, "Tl 6p": 28, "Os 5d": 15, "Tl 6s": 3, "the rest": 10}, "states_at_the_fermi_level_per_eV_per_atom_of_its_element": {"Sc 3d": 0.27, "Os 5d": 0.18, "Tl 6s": 0.038, "Tl 6p": 0.34}}, "structure": {"cell": {"a": 3.289, "c": 7.295}, "sites": [["Sc", "2g", 0, 0, 0.2086], ["Os", "1c", 0.5, 0.5, 0], ["Tl", "1d", 0.5, 0.5, 0.5]], "relaxed_in": "r²SCAN", "starting_structure": "a calculated one, made by putting other elements into a structure from the Materials Project or the Crystallography Open Database and relaxing it with the learned potential PET-OMat"}, "ground_state": {"method": "r²SCAN", "program": "our DFT code", "energy_above_hull_meV_per_atom": 0, "magnetic_order": "none"}, "notes_on_the_results": {"notes": ["Within 1.5 eV of the Fermi level the density of states, per eV and atom and averaged over about 0.1 eV, is highest (1.26) at the upper end of that range. Within 1.5 eV of the Fermi level it is lowest (0.30) at +0.15 eV."]}, "run_times": {"this_property": ["Our DFT code, r²SCAN single point with density of states (4 atoms, 605 k-points, 3,600-point k-mesh for the density of states): 27 s on 4 vCPUs (Intel Xeon)."]}}